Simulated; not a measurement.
{"formula": "FeGeOTe", "space_group": "P4/nmm", "property": "electric field gradients and quadrupole couplings", "method": {"name": "r²SCAN", "program": "dft", "known_error": "In our tests on 74 crystals, none a known magnet or with a U, 83 quadrupole couplings lay typically 10% from the measured ones, but small ones can be far off, and in four salts with nearly degenerate d orbitals Fe's Mössbauer splittings were mostly 1.6 to 3 times too large."}, "notes": ["The gradients are for atoms at rest. Vzz is the tensor's principal value of largest size. A coupling is the size of eQVzz/h, for the isotope's tabulated quadrupole moment Q (Stone, IAEA, INDC(NDS)-0833, 2021).", "Spin–orbit coupling is left out, which can move the gradients at and beside Te. In our tests it moved some heavy elements' by next to nothing, and Bi's in Bi₂Se₃ by over half.", "The gradients are those of the magnetic state, whose order, uneven filling of the orbitals or slight distortion can give a site a gradient or an asymmetry that the structure's symmetry forbids. Where it makes a site's atoms differ, the largest is given. An NQR line leaves out the hyperfine field of that order, which would split it.", "The remaining notes are on the crystal's structure and ground state.", "r²SCAN can give a metal moments that are too large, or that the real one lacks, and can choose the wrong order."], "caution": "Some of these results are doubtful; see the notes after them.", "structure": {"origin_choice": 2, "cell": {"a": 4.087, "c": 8.754}, "sites": [["Fe", "2c", 0.25, 0.25, 0.0095], ["Ge", "2c", 0.25, 0.25, 0.3349], ["O", "2a", 0.75, 0.25, 0], ["Te", "2c", 0.25, 0.25, 0.657]], "relaxed_in": "r²SCAN", "starting_structure": "a calculated one from the Open Quantum Materials Database"}, "values": {"sites": {"Fe": {"Vzz_1e21_V_per_m2": 5.98, "asymmetry": 0.04}, "Ge": {"Vzz_1e21_V_per_m2": -4.17, "asymmetry": 0.02, "isotope": "73Ge", "quadrupole_coupling_size_MHz": 19.8, "highest_NQR_line_MHz": 3.29}, "O": {"Vzz_1e21_V_per_m2": -4.2, "asymmetry": 0.06, "Vzz_axis": "along c", "isotope": "17O", "quadrupole_coupling_size_MHz": 2.6, "highest_NQR_line_MHz": 0.78}, "Te": {"Vzz_1e21_V_per_m2": null}}}, "ground_state": {"method": "r²SCAN", "program": "dft", "energy_above_hull_meV_per_atom": 217, "magnetic_order": "antiferromagnetic"}, "notes_on_the_results": {"notes": ["In 10²¹ V/m², Vzz comes out as −0.21 (asymmetry 0.59) at Te. That isn't given as a value, since it changes much with the k-points.", "By Löwdin's projections, O's p orbital along the axis of Vzz holds 1.80 electrons, and the two across it 1.70 each on average. These counts move charge from anions to cations, so they compare only between sites with like neighbours, and to about 0.03 electron. In our tests an imbalance of under 0.2 electron followed the gradient poorly.", "At Fe and Ge, a coarser mesh of k-points may change the gradient by up to a quarter, or by 0.04 × 10²¹ V/m² where it is small.", "The remaining notes are on the crystal's structure and ground state.", "In its magnetic order, a distortion shifts atoms by up to 0.01 Å, which is averaged out in the structure that is given."]}, "run_times": {"this_property": ["r²SCAN single point with electric field gradients, 2 runs (32 atoms, spin-polarised): 57 s (96 k-points) and 86 s (200 k-points) on 16 vCPUs (AMD EPYC).", "r²SCAN single point (32 atoms, 144 k-points, spin-polarised): 1.8 min on 16 vCPUs (AMD EPYC).", "Together these used 66 vCPU-minutes."]}}